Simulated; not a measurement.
{"formula": "Cs2MnV2O6Cl2", "space_group": "Cmm2", "property": "altermagnetism and spin splitting", "method": {"name": "r²SCAN+U (U = 1.7 eV on Mn and 1 eV on V)", "program": "dft", "known_error": "Its classing of a given order agreed with a second analysis for all 137 antiferromagnets in our tests, so it is as sure as the calculated order and structure."}, "notes": ["The remaining notes are on the crystal's structure and ground state.", "In our tests on oxides of divalent Mn or Ni, the gap in r²SCAN with a U was mostly too narrow, by up to 1.8 eV.", "r²SCAN+U can choose the wrong magnetic order, or give one to a crystal that really has none."], "structure": {"cell": {"a": 5.584, "b": 17.832, "c": 5.52}, "sites": [["Cs", "4e", 0, 0.3717, 0], ["Mn", "2a", 0, 0, 0.4777], ["V", "4e", 0, 0.1988, 0.4928], ["O", "4c", 0.25, 0.25, 0.3769], ["O", "4e", 0, 0.1104, 0.3913], ["O", "4e", 0, 0.2006, 0.7856], ["Cl", "2a", 0, 0, 0.9203], ["Cl", "2b", 0, 0.5, 0.4769]], "relaxed_in": "r²SCAN+U (U = 1.7 eV on Mn and 1 eV on V)", "starting_structure": "a calculated one from the Materials Project"}, "values": {"is_altermagnet": false, "largest_spin_moment_within_a_sphere_μB": 4.07}, "ground_state": {"method": "r²SCAN+U", "program": "dft", "energy_above_hull_meV_per_atom": 4, "magnetic_order": "antiferromagnetic"}, "notes_on_the_results": {"notes": ["In the calculated order, spins are opposed in all of the Mn–Mn pairs at 5.52 Å and in all at 5.58 Å. The real crystal's pattern can be another.", "It isn't an altermagnet, since a translation takes one spin's atoms to the other's, which makes the two spins' bands the same at every k-point. None of the orders that were searched is one."]}}